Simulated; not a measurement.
{"formula": "Cs2Pt(IO3)6", "space_group": "R-3", "property": "band gap", "method": {"name": "HSE06, without phonons or spin–orbit coupling, but for the values that name the coupling", "program": "dft", "known_error": "We have no test on such crystals, and in our tests on nine compounds of Pd, Pt or Ir without moments, none an oxide, fluoride or chloride, HSE06 missed the measured gap by 0.3 eV on average, either way."}, "notes": ["If this gap lies between the filled and the empty d levels of Pt, excitations within that shell can absorb light far below it.", "The change that spin–orbit coupling makes to the gap is from HSE06 made self-consistent with it.", "Coordinates of k are in the reciprocal axes of the conventional cell."], "structure": {"cell": {"a": 11.678, "c": 11.729}, "sites": [["Cs", "6c", 0, 0, 0.3377], ["Pt", "3a", 0, 0, 0], ["I", "18f", 0.0278, 0.417, 0.7726], ["O", "18f", 0.0386, 0.5703, 0.3625], ["O", "18f", 0.0556, 0.5306, 0.1301], ["O", "18f", 0.0766, 0.9205, 0.1049]], "relaxed_in": "r²SCAN", "starting_structure": "a calculated one from the Materials Cloud three-dimensional crystals database, as copied in the data set Massive Atomic Diversity"}, "values": {"band_gap_eV": 4.04, "gap_type": "direct", "valence_top_at": "zone-boundary point k = (0.5, 0, 0.5)", "conduction_bottom_at": "zone-boundary point k = (0.5, 0, 0.5)", "least_direct_gap_eV": 4.04, "band_gap_with_spin_orbit_eV": 3.86, "gap_type_with_spin_orbit": "indirect", "least_direct_gap_with_spin_orbit_eV": 3.96}, "ground_state": {"method": "r²SCAN", "program": "dft", "energy_above_hull_meV_per_atom": 0, "band_gap_eV": 2.88, "band_gap_with_spin_orbit_eV": 2.68, "magnetic_order": "none"}, "notes_on_the_results": {"notes": ["The conduction bands are as low at a point near k = (0.89, −0.17, 0.07), to within 0.01 eV."]}, "run_times": {"this_property": ["HSE06 single point with band energies, 2 runs (27 atoms, 3×3×3 k-mesh): 62 s (bands at 4 k-points) and 65 s (bands at 3 k-points) on 16 vCPUs (AMD EPYC).", "HSE06+SOC single point with band energies (27 atoms, 3×3×3 k-mesh, bands at 3 k-points): 15 min on 8 vCPUs (AMD EPYC).", "Together these used 2.6 vCPU-hours."]}}